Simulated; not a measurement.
{"formula": "TlAlV2O8", "space_group": "C2/m", "property": "elastic stiffness", "method": {"name": "r²SCAN, from the stresses under strains of about 1% with the atoms relaxed, at 0 K", "program": "dft", "known_error": "In our tests of r²SCAN on semiconductors and insulators without moments, the bulk modulus was typically 6% from the measured one (167 crystals), and the shear modulus 4%, mostly too high (57)."}, "notes": ["The constants are the independent ones, in Voigt's notation, with x along a and y in the plane of a and b.", "The first three moduli are a polycrystal's, as Hill's means of Reuss's and Voigt's bounds, and they give the sound speeds and the Debye temperature. The hydrostatic bulk modulus is a single crystal's, in the limit of zero pressure. The minimum conductivity is Cahill's estimate of what vibrations alone would carry in the same solid fully disordered, at high temperature, and isn't the crystal's.", "An elastically stable crystal can still have unstable vibrations.", "The values leave out spin–orbit coupling.", "The remaining notes are on the crystal's structure and ground state.", "In our tests on thirteen oxides of pentavalent V, the gap in r²SCAN was from 13% narrower than the measured one to 30% wider, and more often wider."], "values": {"bulk_modulus_GPa": 93.6, "shear_modulus_GPa": 48.4, "young_modulus_GPa": 124, "poisson_ratio": 0.28, "elastically_stable": true, "elastic_constants_GPa": {"C11": 122, "C12": 74.6, "C13": 51.6, "C22": 236, "C23": 71.5, "C33": 150, "C44": 48.6, "C55": 47.8, "C66": 50.2, "C15": 16.7, "C25": -2.4, "C35": 13.3, "C46": -1.0}, "density_g_per_cm3": 5.07, "hydrostatic_bulk_modulus_GPa": 86.8, "bulk_modulus_bounds_GPa": [86.8, 100], "shear_modulus_bounds_GPa": [46.8, 50.1], "universal_anisotropy_index": 0.5, "bulk_over_shear_modulus": 1.93, "young_moduli_along_x_y_z_GPa": [87.7, 174, 118], "linear_compressibilities_along_x_y_z_per_TPa": [6.24, 0.9, 4.38], "longitudinal_sound_speed_km_per_s": 5.58, "transverse_sound_speed_km_per_s": 3.09, "mean_sound_speed_km_per_s": 3.44, "debye_temperature_K": 441, "minimum_lattice_thermal_conductivity_W_per_m_K": 1.2}, "structure": {"cell": {"a": 8.366, "b": 5.608, "c": 6.435, "beta": 90.09}, "sites": [["Tl", "2a", 0, 0, 0], ["Al", "2c", 0, 0, 0.5], ["V", "4i", 0.3582, 0, 0.2691], ["O", "4i", 0.2213, 0, 0.4533], ["O", "4i", 0.2666, 0, 0.0393], ["O", "8j", 0.0254, 0.236, 0.7135]], "relaxed_in": "r²SCAN", "starting_structure": "a calculated one, made by putting other elements into a structure from the Materials Project or the Crystallography Open Database and relaxing it with the learned potential PET-OMat"}, "ground_state": {"method": "r²SCAN", "program": "dft", "energy_above_hull_meV_per_atom": 0, "magnetic_order": "none"}, "run_times": {"this_property": ["r²SCAN relaxation in a fixed cell for the elastic constants, 9 runs (12 atoms, 144 k-points): from 9 s (7 steps) to 33 s (6 steps) on 16 vCPUs (Intel Xeon), summing to 3.2 min."]}}